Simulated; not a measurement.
{"material": "A free film of antipolar orthorhombic (Pbca) HfO2 with (100) faces, 6 layers of cations thick, at +3% biaxial strain, bare", "series": ["A free film of antipolar orthorhombic (Pbca) HfO2 with (100) faces, 6 layers of cations thick, bare. What changes is the strain.", "A free film of HfO2 with faces that come from the fluorite cube's {100}, 6 layers of cations thick, at +3% biaxial strain, bare. What changes is the phase and its face.", "A free film of a compound in the phase antipolar orthorhombic (Pbca) with (100) faces, 6 layers of cations thick, at +3% biaxial strain, bare. What changes is the compound."], "method": "Plane-wave PAW DFT in VASP 6.6.1, with static nuclei and a 600 eV cutoff, on a neutral periodic film of Hf12O24 with 14 Å of vacuum and a dipole correction. It was cut from the crystal's r²SCAN+rVV10 structure (indexed on a cell of 9.976, 5.215 and 5.042 Å at 90.0°, 90.0° and 90.0°), with a face of 5.193 × 5.372 Å at 90.0°. Energies are on a 2×2 k-mesh that is shifted off Γ. Levels are on a 2×2 one with Γ, which can miss a band's edge, and so are HSE06's energies, as differences from r²SCAN+rVV10's. One-shot HSE06 is HSE06's energy and levels on r²SCAN+rVV10's orbitals, without self-consistency. There is no vibrational energy, substrate or electrode. The learned potential PET-MAD, with an electrostatic term of ours, relaxed 481 arrangements of a face on 2 cuts of the crystal, with the inside held, and then 49 whole films. It also relaxed 40 starts made from the forms that like films take at another thickness or strain, in a smaller cell or in a like compound. With steps from PET-MAD, r²SCAN+rVV10 relaxed 4 structures, and this is the lowest that keeps the phase. The others ended +0.14, -0.74 and -0.75 eV from it. No larger cell was searched, and no other phase unless this film or a like one fell into it. Every atom was free, with no symmetry. The other functionals' values are single points on that structure and on its crystal's. By our own marks, a film keeps its phase if at most a twentieth of its middle layers' bonds break, as few are new, and as vectors they lie within 0.35 Å of the crystal's on average. A bond that moves by over 1.2 Å counts as broken.", "known_errors": ["r²SCAN+rVV10's bare surface energies, as means over Wulff shapes, against 17 measured on oxides, nearly all by calorimetry on powders: 28% off on average (our mark is 25%), and 7 are too large in size; the changes between them are 79% off (mark 50%), and 37 of 49 go the right way. This missed our marks. The measurements disagree too: monoclinic ZrO2 has 3.45 J/m² by its heat of solution (Radha et al., 2009), and 1.93 by that of adsorbing water (Drazin and Castro, 2015).", "r²SCAN+rVV10's shifts of the outer atoms, against 18 from diffraction on TiO2, Al2O3, MgO and ZnO: 64% off on average (our mark is 40%), and 12 are too large in size; 16 of 18 have the right sign. This missed our marks.", "The crystals' ionisation energies in HSE06, one-shot or self-consistent, against 9 from photoemission on oxides and GaN: 7% off on average (our mark is 10%), and 3 are too large in size; the changes between them are 71% off (mark 50%), and 24 of 27 go the right way. This missed our marks.", "A search with twice the effort, from another seed, found a lower form, by over 0.02 J/m², in 0 of 40 bare films that keep their phase. The largest gain was 0.00 J/m², or 0% of their mean surface energy.", "The records give the forms so found, but a film with no such start may have missed as much.", "In PBEsol, Quantum ESPRESSO's energies for each area differ from VASP's by 1.1% on average, in 82 of our bare films.", "On average over the 348 of our bare HfO2 films that had both, one-shot HSE06 differs from self-consistent HSE06 by 0.3% in the energy for each area, +0.05 eV (+0.6%) in the ionisation energy and +0.13 eV (+2.5%) in the gap.", "Another code, our DFT code, with its own PAW files, puts the polar, antipolar and tetragonal crystals' r²SCAN+rVV10 energies over the monoclinic's within 2.1 meV per cation of VASP's, and within 3.5%."], "doubts": ["Some of these results are doubtful; see the notes after them."], "thickness_at_the_crystal's_density_nm": 1.46, "r²SCAN+rVV10_phase": "Of the 40 bonds that its middle has as cut, it has broken 0, and it has made 0 new. As vectors they lie 0.03 Å from the crystal's. The coordination there is 6.8. So it keeps its phase. It is only metastable, as another film that was found lies 0.75 eV a cell (63 meV per cation) lower in r²SCAN+rVV10, at the same lattice. Of the 40 bonds that that one's middle has as cut, it has broken 22, and it has made 6 new. As vectors they lie 1.05 Å from the crystal's. The coordination there is 5.9. So it has left its phase, as it was cut. Of the compound's crystals that we calculated, each turned and strained to fit, the nearest to its middle is tetragonal (P4₂/nmc), with the atoms a root-mean-square 0.32 Å off, and the next is polar orthorhombic (Pmn2₁), at 0.39 Å. That is no close fit.", "energies": {"about": "The film's energy over that of its crystal under the same strain, for the area of its two faces, so it's their mean.", "surface_energy_J_per_m2": {"r²SCAN+rVV10": 2.157, "r²SCAN": 1.908, "PBEsol": 1.749, "LDA": 1.949, "one-shot HSE06": 1.752, "HSE06": 1.745, "spread_as_percent_of_the_main_value": 19}, "the_compound's_usual_phase": "monoclinic (P2₁/c)", "the_film's_energy_over_that_phase's_crystal_meV_per_cation": {"r²SCAN+rVV10": 730.9, "r²SCAN": 667.8, "PBEsol": 625.6, "LDA": 710.6, "one-shot HSE06": 646.5, "HSE06": 645.8}, "its_own_crystal's_part_of_that_meV_per_cation": {"r²SCAN+rVV10": 105.0, "r²SCAN": 114.2, "PBEsol": 118.1, "LDA": 145.1, "one-shot HSE06": 138.2, "HSE06": 139.4}}, "r²SCAN+rVV10_stress": {"about": "The film's stress beyond its crystal's, as the mean of its two faces. It's positive where a face would shrink, and x is along the cell's first axis.", "surface_stress_N_per_m": {"xx": -2.85, "yy": -0.56, "xy": 0.0}, "the_crystal's_own_GPa": {"xx": 12.28, "yy": 13.2, "xy": 0.0}}, "levels_eV": {"the_top's_vacuum_over_the_bottom's": {"r²SCAN+rVV10": 0.0, "r²SCAN": 0.0, "PBEsol": 0.0, "LDA": 0.0, "HSE06": 0.0}, "about_the_edges": "Against the vacuum beside each face. The film's own edges are its last filled and first empty levels, wherever in the film they lie. The crystal's edges are those of the bulk, placed by the mean potential at the middle layers' cations, so they leave out surface states and confinement.", "the_film's_own_edges": {"r²SCAN+rVV10": {"top": {"ionisation_energy": 7.45, "electron_affinity": 3.3}, "bottom": {"ionisation_energy": 7.45, "electron_affinity": 3.3}, "gap": 4.15}, "one-shot HSE06": {"top": {"ionisation_energy": 8.19, "electron_affinity": 2.86}, "bottom": {"ionisation_energy": 8.19, "electron_affinity": 2.86}, "gap": 5.33}, "HSE06": {"top": {"ionisation_energy": 8.17, "electron_affinity": 2.95}, "bottom": {"ionisation_energy": 8.17, "electron_affinity": 2.95}, "gap": 5.21}}, "the_crystal's_edges": {"r²SCAN+rVV10": {"top": {"ionisation_energy": 8.06, "electron_affinity": 3.4}, "bottom": {"ionisation_energy": 8.06, "electron_affinity": 3.4}, "gap": 4.66}, "one-shot HSE06": {"top": {"ionisation_energy": 8.79, "electron_affinity": 2.89}, "bottom": {"ionisation_energy": 8.79, "electron_affinity": 2.89}, "gap": 5.9}, "HSE06": {"top": {"ionisation_energy": 8.8, "electron_affinity": 3.01}, "bottom": {"ionisation_energy": 8.8, "electron_affinity": 3.01}, "gap": 5.8}}}, "r²SCAN+rVV10_structure": {"about": "Coordinations are Hoppe's effective ones, with their weighted bond lengths. An anion's charge is Bader's, with its hydrogens'. A face's anions are those down to 1.2 Å under its outer layer of cations.", "space_group_within_0.05_A": "P2_1/c", "its_cut_leaves_two_like_faces": true, "the_crystal": {"coordination": 6.8, "bond_A": 2.155, "bader_charge_e": 2.67, "anions": ["8 O on 3 cations at 2.12 Å, -1.32 e", "8 O on 4 cations at 2.20 Å, -1.34 e"]}, "layers_of_cations_from_the_top": {"coordination": [5.2, 6.8, 6.8, 6.8, 6.8, 5.2], "bond_A": [2.076, 2.152, 2.158, 2.158, 2.152, 2.076], "bader_charge_e": [2.57, 2.65, 2.67, 2.67, 2.65, 2.57]}, "spacings_between_them_A": [2.162, 2.649, 2.21, 2.649, 2.162], "their_changes_from_the_crystal's_percent": [-2.4, 0.1, -0.3, 0.1, -2.4], "each_face's_anions_and_any_foreign_ones_inside": {"top": ["2 O on 2 cations at 1.97 Å, -1.21 e", "2 O on 4 cations at 2.25 Å, -1.37 e"], "bottom": ["2 O on 2 cations at 1.97 Å, -1.21 e", "2 O on 4 cations at 2.25 Å, -1.37 e"]}, "cell_A": [[5.193, 0.0, 0.0], [0.0, 5.372, 0.0], [0.0, 0.0, 27.8]], "fractional_positions": {"O": "0.5739 0.3275 0.7490; 0.0739 0.1719 0.7490; 0.5061 0.7725 0.6860; 0.0061 0.7270 0.6860; 0.4910 0.2445 0.6623; 0.9910 0.2551 0.6623; 0.8703 0.8724 0.6018; 0.3704 0.6272 0.6018; 0.3644 0.1228 0.5726; 0.8644 0.3767 0.5726; 0.0001 0.7643 0.5089; 0.5001 0.7352 0.5089; 0.4983 0.2643 0.4912; 0.9983 0.2351 0.4911; 0.1340 0.6227 0.4274; 0.6340 0.8767 0.4274; 0.6280 0.3723 0.3982; 0.1280 0.1271 0.3982; 0.0073 0.7444 0.3378; 0.5073 0.7550 0.3378; 0.9922 0.2725 0.3140; 0.4922 0.2269 0.3140; 0.9244 0.8275 0.2510; 0.4245 0.6720 0.2510", "Hf": "0.2608 0.4282 0.7128; 0.7608 0.0714 0.7128; 0.2450 0.9511 0.6351; 0.7450 0.5484 0.6350; 0.2426 0.4579 0.5398; 0.7426 0.0415 0.5397; 0.2558 0.9580 0.4603; 0.7558 0.5415 0.4603; 0.2533 0.4511 0.3650; 0.7533 0.0484 0.3650; 0.2375 0.9281 0.2872; 0.7375 0.5713 0.2872"}}, "notes_on_the_results": {"doubts": ["Any faces with which it leaves its phase are passed over, so its faces needn't be those that it has at other thicknesses.", "No barrier towards the lower film was calculated, so this one may only rest on a shoulder on the way there."]}, "run_times": ["a crystal's r²SCAN+rVV10 relaxation in VASP, with steps from PET-MAD, 4 runs (12 to 24 atoms): 415 to 517 s each on 16 vCPUs (AMD EPYC, Intel Xeon).", "a search of the faces with the learned potential PET-MAD, 3 runs (36 atoms): 149 to 322 s each on 16 vCPUs (AMD EPYC, Intel Xeon).", "a film's r²SCAN+rVV10 relaxation in VASP, with steps from PET-MAD, 4 runs (36 atoms): 499 to 975 s each on 16 vCPUs (AMD EPYC, Intel Xeon).", "relaxations with the learned potential PET-MAD, 7 runs (36 atoms): 24 to 86 s each on 8 vCPUs (AMD EPYC, Intel Xeon).", "a film's single points in VASP, in r²SCAN+rVV10, r²SCAN, PBEsol and the LDA, with Bader's charges by critic2 (36 atoms): 485 s on 16 vCPUs (AMD EPYC).", "a film's one-shot HSE06 single point in VASP, after one in r²SCAN+rVV10 (36 atoms): 225 s on 16 vCPUs (Intel Xeon).", "a film's HSE06 single point in VASP, after one in r²SCAN+rVV10 (36 atoms): 2,187 s on 32 vCPUs (AMD EPYC).", "a crystal's single points in VASP, in r²SCAN+rVV10, r²SCAN, PBEsol and the LDA, with Bader's charges by critic2, 2 runs (24 atoms): 301 to 360 s each on 8 vCPUs (AMD EPYC).", "a crystal's one-shot HSE06 single point in VASP, after one in r²SCAN+rVV10, 3 runs (24 atoms): 127 to 238 s each on 16 vCPUs (AMD EPYC, Intel Xeon).", "a crystal's HSE06 single point in VASP, after one in r²SCAN+rVV10, 4 runs (12 to 24 atoms): 583 to 3,796 s each on 32 vCPUs (AMD EPYC, Intel Xeon).", "a crystal's single points in VASP, in r²SCAN+rVV10, r²SCAN, PBEsol and the LDA, with Bader's charges by critic2, 2 runs (12 to 24 atoms): 176 to 325 s each on 16 vCPUs (AMD EPYC).", "a crystal's one-shot HSE06 single point in VASP, after one in r²SCAN+rVV10 (12 atoms): 135 s on 8 vCPUs (AMD EPYC).", "a crystal's r²SCAN+rVV10 relaxation in VASP, with steps from PET-MAD, 6 runs (12 atoms): 264 to 519 s each on 8 vCPUs (AMD EPYC)."]}